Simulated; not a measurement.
{"fragment": "MoOCl3", "formula": "MoOCl3", "face": "Mo(321)", "about": "Part of a network of reactions for the thermal atomic layer deposition of Mo on itself. The slab was cut from the crystal at rev-vdW-DF2's lattice (a = 3.149 Å), and is 8.2 Å thick, with its lowest 45% of atoms held. It has narrow (110) terraces, between close-packed steps. In rev-vdW-DF2's tests of this slab with Cl, CO and an adatom, a finer k-mesh than the energies' moved an energy of adsorption by up to 0.02 eV (0.9%), a wider cell (where the site was the same) by 0.010 eV (0.5%), and more held layers by 0.007 eV (0.4%), where the percentages are of those energies' mean size.", "method": "Plane-wave PAW DFT. rev-vdW-DF2 made the structures and vibrations, from starts that learned potentials proposed, and r²SCAN+rVV10, optB88-vdW and RPBE are single points on those structures. optB88-vdW is close kin to rev-vdW-DF2, so their agreement shows little, and RPBE has no dispersion, so it binds large fragments too weakly. A star marks what is adsorbed. Each fragment is alone in its cell on a clean face, where a film that grows is crowded and rough. Energies are electronic, with no zero-point energy unless they say so. The slab is Mo66, with its lowest 30 atoms held, in a cell of 1.11 nm² by 25 Å, with a dipole correction. Its k-mesh is 2×2 shifted for structures and 3×3 for energies, which are extrapolated from a Gaussian smearing of 0.2 eV. Each energy had a search for lower electronic states. rev-vdW-DF2's also tested for a magnet, and the other methods have spin only where it found one. Free molecules and solids were relaxed in rev-vdW-DF2 too, in cells and meshes of their own, and each method has one cutoff for them and the slab. Atoms count as bonded within 1.22 times the sum of their covalent radii plus 0.1 Å, and hollows of different stacking aren't told apart. Wavenumbers are with the slab held still, so by the reduced mass the stretch of a bond to one of its atoms is too low, by up to about half where that atom is much the lighter.", "search": "The learned potential PET-MAD relaxed 112 starts, which were made by bringing the free molecule down onto the face, and as that could put its centre on the slab, 72 more that were docked. It then tried 96 changes to the lowest. Another learned potential relaxed 144 more starts. DFT relaxed 5 of the proposed structures.", "known_errors": ["Against 9 binding energies of H, O and small molecules on Ru, Rh and Ir, derived from measurements, the mean absolute error was 0.33 eV (29% of the mean size) in rev-vdW-DF2, 0.49 (43%) in r²SCAN+rVV10, 0.33 (29%) in optB88-vdW and 0.29 (25%) in RPBE. In rev-vdW-DF2, all of them were too strong. RPBE's error is mostly that of NH₃ and two alkanes, which it binds too weakly or not at all. In rev-vdW-DF2, 7 differences between them of over 0.2 eV (0.61 on average) were 25% off, and 100% had the right sign. So rev-vdW-DF2 missed our pass mark (0.2 eV and 25%, with differences under 50% off and 85% right in sign). Trends between faces are barely tested. No measured case had a halogen, a precursor or a large ligand, or was on Mo or a compound.", "In all 26 whole reactions that were checked against tabulated enthalpies (of metal halides, carbonyls and RuO₄), all four methods put the way from the gaseous precursor to the film too far uphill, by a mean 1.6 to 1.9 eV a molecule (47% to 57% of the mean size). Their spread doesn't show this error, and how it's shared among the steps is unknown.", "A random 75 early fragments were searched again, about three times as hard and from another seed. In rev-vdW-DF2 that found a state over 0.1 eV lower (3% of a mean formation energy) in 6 of them, by at most 0.8 eV. The larger ones among them had had about 50 to 65 starts on PET-MAD, where later ones have 112."], "first_starts_that_became_something_else_on_PET-MAD": {"MoOCl* + 2 Cl*": 38, "MoOCl2* + Cl*": 38, "MoO* + 3 Cl*": 6, "MoCl2* + Cl* + O*": 1, "others": 1}, "adsorption_energy_eV": {"reaction": "MoOCl3(g) → MoOCl3*", "unpaired_electrons_in_the_gas": 1, "rev-vdW-DF2": -6.45, "r²SCAN+rVV10": -6.96, "optB88-vdW": -6.35, "RPBE": -4.37, "range": "2.59 eV, 43% of their mean size (0.61 eV without RPBE)", "signs": "agree"}, "formation_energy_eV": {"reaction": "Mo(solid) + 3 HCl(g) + H2O(g) → MoOCl3* + 2.5 H2(g)", "rev-vdW-DF2": -6.87, "r²SCAN+rVV10": -7.43, "optB88-vdW": -7.11, "RPBE": -5.01, "range": "2.42 eV, 37% of their mean size (0.56 eV without RPBE)", "signs": "agree"}, "desorption": {"about": "Whole, by detailed balance with an ideal gas, assuming that every collision sticks with no barrier, on 15 sites a nm². It may react sooner. The adsorbate's atoms vibrate harmonically on a rigid slab, with imaginary modes and those under 50 cm⁻¹ raised to that, which understates the entropy of what is loosely bound.", "°C": [200, 300, 400], "rev-vdW-DF2_zero_point_change_on_adsorbing_eV": 0.02, "free_energy_of_adsorption_at_10_Pa_eV": {"rev-vdW-DF2": [-4.92, -4.61, -4.3], "r²SCAN+rVV10": [-5.43, -5.12, -4.82], "optB88-vdW": [-4.82, -4.51, -4.21], "RPBE": [-2.83, -2.52, -2.22]}, "log10_rate_constant_per_s": {"rev-vdW-DF2": [-48.6, -36.8, -28.6], "r²SCAN+rVV10": [-54.1, -41.3, -32.4], "optB88-vdW": [-47.6, -36.0, -27.8], "RPBE": [-26.4, -18.5, -13.0], "range": [27.7, 22.8, 19.4], "range_without_RPBE": [6.5, 5.3, 4.6]}}, "in_rev-vdW-DF2": {"bonded": "Mo to 5 Mo; Cl to 3 Mo; Cl to 2 Mo; Cl to 1 Mo; O to 2 Mo", "bonds_to_the_slab_Å": {"Mo1–Mo(s)": [2.6, 2.63, 2.64, 3.31, 3.39], "Cl2–Mo(s)": [2.55, 2.76, 2.92], "Cl3–Mo(s)": [2.53, 2.56], "Cl4–Mo(s)": [2.52], "O5–Mo(s)": [1.97, 2.1]}, "own_bonds_Å": {"Mo1–Cl2": 2.54, "Mo1–Cl3": 2.65, "Mo1–Cl4": 2.48, "Mo1–O5": 2.05}, "bader_charge_e": -1.92, "bader_charges_e": {"Mo1": 0.91, "Cl2": -0.61, "Cl3": -0.58, "Cl4": -0.58, "O5": -1.06}, "work_function_eV": {"clean": 4.45, "with_it": 4.63}, "d_band_centre_of_the_bonded_atoms_when_clean_eV": -0.19, "largest_move_of_a_slab_atom_Å": 0.16, "wavenumbers_cm-1": "61 78 96 99 134 156 169 176 187 229 240 249 302 457 511", "poses_and_their_eV_above_it_on_the_structures_mesh": [["Mo to 5 Mo; Cl to 3 Mo; Cl to 2 Mo; Cl to 1 Mo; O to 2 Mo", 0.0], ["Mo to 6 Mo; Cl to 2 Mo; Cl to 1 Mo; Cl to 3 Mo; O to 3 Mo", 0.07], ["Mo to 5 Mo; Cl to 2 Mo (×2); Cl to 1 Mo; O to 3 Mo", 0.23]], "structure_Å": "Mo1 0.00 0.00 0.97; Cl2 0.19 2.47 1.53; Cl3 -2.39 0.04 2.11; Cl4 2.30 -0.37 1.83; O5 -0.34 -1.98 1.36; Mo(s) -1.95 1.10 -1.47; Mo(s) 0.07 -0.74 -1.52; Mo(s) 3.01 -0.18 -0.58; Mo(s) 1.05 1.70 -0.74; Mo(s) -1.99 -1.53 0.14; Mo(s) -0.96 3.61 -0.71; Mo(s) 2.04 4.12 -0.02; Mo(s) -3.90 0.36 0.10; Mo(s) 0.13 -3.38 0.05"}, "doubts": ["Some of these results are doubtful; see the notes after them."], "notes_on_the_results": {"doubts": ["In DFT 2 of its 5 starts didn't stay whole, and the lowest of those became MoOCl2* + Cl*, so this minimum may be a high and short-lived one, whose energy is no guide to how strongly the face binds it."]}, "run_times": ["a search for a fragment's poses with the learned potential PET-MAD (71 atoms): 1,003 s on 16 vCPUs (AMD EPYC).", "relaxations with a learned potential, and not DFT (71 atoms): 37 s on one shared H100.", "rev-vdW-DF2 relaxation of a slab, 6 runs (66 to 71 atoms): 29 to 235 s each on 16 vCPUs (AMD EPYC, Intel Xeon).", "rev-vdW-DF2 single point on a slab, with a search for lower electronic states, 4 runs (66 to 71 atoms): 16 to 670 s each on 16 vCPUs (AMD EPYC).", "r²SCAN+rVV10 single point on a slab, with a search for lower electronic states, 2 runs (66 to 71 atoms): 117 to 203 s each on 16 vCPUs (AMD EPYC).", "optB88-vdW single point on a slab, with a search for lower electronic states, 2 runs (66 to 71 atoms): 36 to 75 s each on 16 vCPUs (AMD EPYC).", "RPBE single point on a slab, with a search for lower electronic states, 2 runs (66 to 71 atoms): 34 to 62 s each on 16 vCPUs (AMD EPYC).", "rev-vdW-DF2 force constants of an adsorbate by finite differences in the DFT code (71 atoms): 605 s on 16 vCPUs (AMD EPYC)."]}